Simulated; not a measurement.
{"formula": "KGeWO5", "space_group": "C2/c", "property": "altermagnetism and spin splitting", "method": {"name": "r²SCAN+U (U = 3 eV on W)", "program": "dft", "known_error": "Its classing of a given order agreed with a second analysis for all 137 antiferromagnets in our tests, so it is as sure as the calculated order and structure."}, "notes": ["The values leave out spin–orbit coupling.", "The remaining notes are on the crystal's structure and ground state.", "The gap in r²SCAN+U may be too narrow, but a U on Mo or W can also open a gap in a crystal that is really a metal.", "The magnetic orders were compared without spin–orbit coupling, which is strong on W, and can change which is lowest.", "r²SCAN+U can choose the wrong magnetic order, or give one to a crystal that really has none.", "A U can give moments to a compound with one d electron that really has none, as it does the metal SrVO₃, and VO₂, whose ions really pair."], "values": {"is_altermagnet": false, "largest_spin_moment_within_a_sphere_μB": 0.44, "best_other_order_less_best_altermagnet_meV_per_magnetic_atom": -15}, "structure": {"cell": {"a": 6.985, "b": 9.245, "c": 7.452, "beta": 115.26}, "sites": [["K", "4e", 0, 0.33, 0.25], ["Ge", "4e", 0, 0.6914, 0.25], ["W", "4a", 0, 0, 0], ["O", "4e", 0, 0.0484, 0.25], ["O", "8f", 0.0879, 0.2008, 0.6054], ["O", "8f", 0.2037, 0.4266, 0.8985]], "relaxed_in": "r²SCAN+U (U = 3 eV on W)", "starting_structure": "a calculated one from the Alexandria database"}, "ground_state": {"method": "r²SCAN+U", "program": "dft", "energy_above_hull_meV_per_atom": 52, "magnetic_order": "antiferromagnetic"}, "notes_on_the_results": {"notes": ["In the calculated order, spins are parallel out to 3.73 Å, and opposed in all of the W–W pairs at 5.79 Å and in all at 6.03 Å. The real crystal's pattern can be another.", "It isn't an altermagnet, since a translation takes one spin's atoms to the other's, which makes the two spins' bands the same at every k-point. Of the orders that were searched, the best altermagnet lies 15 meV per W higher. That compares the best order of each sort on the structure and k-points of the search's rougher runs, and so leaves out what each gains by relaxing."]}}